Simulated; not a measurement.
{"formula": "TlCaCrCl6", "space_group": "P-31c", "property": "refractive index and optical absorption", "method": {"name": "r²SCAN+U+rVV10 by independent particles, moved to HSE06's gap, without excitons, local fields, phonons or spin–orbit coupling", "program": "dft", "known_error": "We have no test on magnets, and in our tests on 54 other crystals with direct gaps over 1.2 eV, it missed the refractive index measured below the gap by 3% on average."}, "notes": ["In a magnet one shift for all transitions is crude, and those within an ion's own shell, which colour many such crystals, are missing. If p, d or f levels of Tl form a band edge, spin–orbit coupling mixes them, which can brighten a weak or forbidden transition, though not one that parity forbids, and can shrink the spread between polarisations.", "The onsets share the error of HSE06's gap. In our tests on 44 magnetic insulators of 3d metals, HSE06 missed the measured gap, mostly an edge of absorption, by 0.7 eV on average, and was usually too wide.", "The remaining notes are on the crystal's structure and ground state.", "In our tests on five chlorides and bromides, the gap in r²SCAN with a U was up to 1.5 eV too narrow.", "r²SCAN+U+rVV10 can choose the wrong magnetic order, or give one to a crystal that really has none."], "caution": "Some of these results are doubtful; see the notes after them.", "structure": {"cell": {"a": 6.702, "c": 13.169}, "sites": [["Tl", "2b", 0, 0, 0], ["Ca", "2c", "1/3", "2/3", 0.25], ["Cr", "2d", "2/3", "1/3", 0.25], ["Cl", "12i", 0.0398, 0.3892, 0.6443]], "relaxed_in": "r²SCAN+U+rVV10 (U = 1 eV on Cr)", "starting_structure": "a calculated one from the Alexandria database"}, "values": {"refractive_index_at_long_wavelengths": 1.85, "electronic_permittivity": 3.41, "refractive_index_at_589_nm": 1.91, "refractive_index_at_589_nm_by_polarisation": {"across c": 1.9, "along c": 1.91}, "birefringence_at_long_wavelengths": 0.006, "birefringence_at_589_nm": 0.011, "abbe_number": 17, "onset_of_direct_absorption_at_1_per_μm_eV": 3.25, "onset_above_band_gap_eV": 0.15, "onset_of_direct_absorption_at_10_per_μm_eV": 3.47, "direct_absorption_at_589_nm_per_μm": 0, "efficiency_of_an_ideal_solar_cell_0.5_μm_thick_by_direct_absorption_percent": 2.5}, "ground_state": {"method": "r²SCAN+U+rVV10", "program": "dft", "energy_above_hull_meV_per_atom": 49, "magnetic_order": "antiferromagnetic", "kind_of_order_is_decided_in_this_method": false}, "notes_on_the_results": {"notes": ["Every transition is moved up by 0.84 eV, which makes the least direct gap 3.13 eV, as in HSE06. The band gap in HSE06 is 3.10 eV, and without phonons nothing is absorbed between the two.", "The transition across r²SCAN+U+rVV10's least direct gap is weak: its Kane energy 2|p|²/m is 0.32 eV, as a mean over polarisations (0.49 across c and 0.00 along c). That is summed over the 2 transitions within about 0.03 eV of the lowest. The first transition at that point whose mean Kane energy is 1 eV or more lies 1.46 eV higher.", "Some polarisation reaches 1 per μm at 3.18 eV, and at 3.37 eV all of them do, a spread of 0.18 eV. By axis, it is first reached at 3.19 eV across c and 3.37 eV along c.", "Up to 10 eV, the mean ε₂, smoothed by 0.1 eV, has 5 peaks, of which the lowest in energy and the most prominent are 1.3 at 3.6 eV, 2.2 at 4.9 eV, 4.2 at 6.3 eV and 4.1 at 7.9 eV.", "Sunlight (AM1.5G) offers 1.4 mA/cm² above the band gap of 3.10 eV, of which a film 500 nm thick on a mirror, with no reflection at its front, absorbs 1.0. With only the radiative loss of a perfect absorber with that gap, a film's efficiency would be 2.5%.", "The order of its spins splits polarisations that the given structure makes alike, so the spread of the onsets is unsure, and the birefringence may owe something to that order.", "The remaining notes are on the crystal's structure and ground state.", "The magnetic order is undecided, since the lowest states are too close to rank with confidence."]}, "run_times": {"this_property": ["HSE06 single point with band energies (36 atoms, 6 k-points, bands at 8 k-points, spin-polarised): 4.2 min on 32 vCPUs (Intel Xeon).", "r²SCAN+U+rVV10 single point with independent-particle optics (36 atoms, 54 k-points, 379 bands, k·p interpolation between the k-points, spin-polarised): 3.4 min on 16 vCPUs (AMD EPYC).", "r²SCAN+U+rVV10 single point with independent-particle optics (36 atoms, 54 k-points, 1 k-point for the optics, 106 empty bands, spin-polarised): 66 s on 16 vCPUs (AMD EPYC).", "Together these used 3.4 vCPU-hours."]}}